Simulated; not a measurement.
{"formula": "Pd2Ge", "space_group": "P-62m", "property": "relaxed structure and ground state", "method": {"name": "AM05", "program": "VASP 6.6.1", "in_general": "The crystal is relaxed with density functional theory in VASP, a plane-wave PAW code, using AM05, a GGA functional, with spin. DFT starts from a learned potential's guess (PET-MAD or PET-OMat) where that lies near the starting structure, and from the starting structure too where the guess goes far. A few collinear magnetic orders are tried wherever a moment survives, and the relaxation keeps the starting symmetry unless such an order lowers it. All this is at 0 K, for perfectly ordered crystals, without zero-point energy, spin–orbit coupling, a Hubbard U or long-range dispersion forces. VASP gives the energies, forces and stresses, and our own optimiser moves the atoms and the cell, with the stress corrected for the finite cutoff."}, "structure": {"cell": {"a": 6.738, "c": 3.343}, "sites": [["Pd", "3f", 0.3883, 0, 0], ["Pd", "3g", 0.7272, 0, 0.5], ["Ge", "1a", 0, 0, 0], ["Ge", "2d", "1/3", "2/3", 0.5]], "relaxed_in": "AM05", "starting_structure": "a calculated one from the Materials Project", "before_relaxation": {"space_group": "P-62m", "cell": {"a": 6.693, "c": 3.498}, "sites": [["Pd", "3f", 0.3936, 0, 0], ["Pd", "3g", 0.7334, 0, 0.5], ["Ge", "1a", 0, 0, 0], ["Ge", "2d", "1/3", "2/3", 0.5]]}}, "values": {"volume_Å3_per_atom": 14.61, "density_g_per_cm3": 10.82, "formation_energy_eV_per_atom": -0.594, "band_gap_eV": 0.0, "magnetic_order": "none"}, "notes_on_the_results": {"notes": ["Relaxed Pd₂Ge: space group P-62m, 9 atoms in the primitive cell, 14.61 Å³ per atom, 10.82 g/cm³", "Neighbours: Pd1 has 5 Ge (1 at 2.62 and 4 at 2.67 Å) and 6 Pd (2 at 2.83 and 4 at 2.87 Å). Pd2 has 4 Ge at 2.48 Å and 6 Pd (2 at 2.83 and 4 at 2.87 Å). Ge1 has 9 Pd (6 at 2.48 and 3 at 2.62 Å) [tricapped trigonal prism]. Ge2 has 9 Pd (3 at 2.48 and 6 at 2.67 Å). The shortest Ge–Ge distance is 3.34 Å.", "Formation energy: −0.594 eV per atom, from fcc Pd (space group Fm-3m) and Ge (space group Fd-3m).", "Magnetism: no moments. No lower state came from starting with parallel spins.", "Band gap (AM05): none, so it is a metal. Its electrons could fill whole bands, but these overlap the next by at least 1.83 eV. The density of states at the Fermi level, averaged over about 0.1 eV, is 0.21 per eV per atom."]}, "run_times": {"this_calculation": ["VASP, AM05 single point, 4 runs (9 atoms): from 51 s (45 k-points, spin-polarised, light settings) to 72 s (225 k-points, spin-polarised, light settings) on 16 vCPUs, summing to 4.0 min.", "The learned potential PET-OMat, finite-difference Hessian to precondition DFT's relaxation, 2 runs (9 atoms): 10 to 15 s each on 4 vCPUs (AMD EPYC).", "VASP, AM05 relaxation, 2 runs (9 atoms, 4 steps): 3.0 min (225 k-points) and 4.8 min (432 k-points) on 16 vCPUs.", "VASP, AM05 single point with band energies (9 atoms, 432 k-points, bands at 98 k-points): 1.8 min on 16 vCPUs (Intel Xeon).", "Together these used 3.6 vCPU-hours."]}}